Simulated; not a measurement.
{"formula": "C7H12Cl2O", "space_group": "P-1", "property": "refractive index and optical absorption", "method": {"name": "r²SCAN+rVV10 by independent particles, moved to HSE06's gap, without excitons, local fields, phonons or spin–orbit coupling", "program": "dft", "known_error": "In our tests on three crystals of molecules or rare-gas atoms the refractive index was 6 to 9% too high, partly because their relaxed cells are denser than the measured ones."}, "notes": ["The onsets rest on HSE06's gap, which is too narrow in such crystals, and leave out excitons, which lower a real edge and so take back much of that error, or reverse it. In our two tests, that gap lay 0.3 and 0.4 eV above the measured edge of absorption.", "Coordinates of k are in the reciprocal axes of the conventional cell.", "The remaining notes are on the crystal's structure and ground state.", "In a crystal of molecules, the gap in r²SCAN+rVV10 was typically 35 to 45% narrower than by G₀W₀ in our tests."], "caution": "Some of these results are doubtful; see the notes after them.", "values": {"refractive_index_at_long_wavelengths": 1.6, "electronic_permittivity": 2.56, "refractive_index_at_589_nm": 1.62, "refractive_index_at_589_nm_by_polarisation": {"at 40° from b": 1.57, "at 44° from a": 1.63, "at 49° from a": 1.65}, "birefringence_at_long_wavelengths": 0.085, "birefringence_at_589_nm": 0.09, "abbe_number": 61, "onset_of_direct_absorption_at_1_per_μm_eV": 6.14, "onset_above_band_gap_eV": 0.65, "onset_of_direct_absorption_at_10_per_μm_eV": 7.2, "direct_absorption_at_589_nm_per_μm": 0, "efficiency_of_an_ideal_solar_cell_0.5_μm_thick_by_direct_absorption_percent": 0.0}, "structure": {"cell": {"a": 6.151, "b": 7.404, "c": 10.18, "alpha": 102.04, "beta": 104.83, "gamma": 98.63}, "sites": [["C", "2i", 0.0411, 0.1335, 0.3225], ["C", "2i", 0.099, 0.9279, 0.8336], ["C", "2i", 0.0938, 0.7749, 0.5861], ["C", "2i", 0.3352, 0.0442, 0.8587], ["C", "2i", 0.2865, 0.5177, 0.1565], ["C", "2i", 0.3223, 0.9068, 0.6076], ["C", "2i", 0.4676, 0.9674, 0.7627], ["H", "2i", 0.0108, 1.0075, 0.8981], ["H", "2i", -0.0075, 0.7369, 0.4752], ["H", "2i", 0.0868, 0.0084, 0.3547], ["H", "2i", 0.1271, 0.8017, 0.8708], ["H", "2i", 0.1251, 0.643, 0.6123], ["H", "2i", 0.2028, 0.2304, 0.3363], ["H", "2i", 0.2409, 0.3676, 0.1045], ["H", "2i", 0.2904, 0.0336, 0.5733], ["H", "2i", 0.3506, 0.6024, 0.0936], ["H", "2i", 0.4202, 0.8391, 0.5435], ["H", "2i", 0.374, 0.9294, 0.2189], ["H", "2i", 0.5154, 0.8424, 0.7945], ["O", "2i", 0.4156, 0.1896, 0.9533], ["Cl", "2i", 0.0376, 0.591, 0.1882], ["Cl", "2i", 0.4887, 0.4447, 0.6839]], "relaxed_in": "r²SCAN+rVV10", "starting_structure": "a measured one from the Crystallography Open Database"}, "ground_state": {"method": "r²SCAN+rVV10", "program": "dft", "energy_above_hull_meV_per_atom": 129, "magnetic_order": "none"}, "notes_on_the_results": {"notes": ["Every transition is moved up by 1.35 eV, which makes the least direct gap 5.54 eV, as in HSE06. The band gap in HSE06 is 5.49 eV, and without phonons nothing is absorbed between the two.", "The transition across r²SCAN+rVV10's least direct gap, at the zone-boundary point k = (0, 0.5, 0), is forbidden or nearly so: its Kane energy 2|p|²/m is under 0.01 eV. The first transition at that point whose mean Kane energy is 1 eV or more lies 2.38 eV higher.", "Direct absorption that is under 1 per μm, but can still matter in a thick piece, begins at the least direct gap of 5.54 eV.", "Some polarisation reaches 1 per μm at 5.57 eV, but from 5.64 to 6.09 eV none does, and only at 7.06 eV do they all. The first polarisation lies at 42° from c and the last at 41° from a, 86° apart. In between, the strongest absorption falls back to 0.00 per μm, at 6.65 eV.", "Up to 13 eV, the mean ε₂, smoothed by 0.1 eV, has 5 peaks, of which the lowest in energy and the most prominent are 1.8 at 7.9 eV, 1.9 at 8.9 eV, 4.8 at 11.7 eV and 3.9 at 12.6 eV.", "A weaker band lies below the main absorption, and the onset at 1 per μm may be either's.", "The remaining notes are on the crystal's structure and ground state.", "Its volume ends 8% smaller than in the measured structure from which it began. The calculation leaves out thermal and zero-point expansion."]}, "run_times": {"this_property": ["HSE06 single point with band energies (44 atoms, 18 k-points, bands at 8 k-points): 26 s on 16 vCPUs (AMD EPYC).", "r²SCAN+rVV10 single point with independent-particle optics (44 atoms, 48 k-points, 165 bands, k·p interpolation between the k-points): 28 s on 16 vCPUs (AMD EPYC).", "r²SCAN+rVV10 single point with independent-particle optics (44 atoms, 48 k-points, 1 k-point for the optics, 67 empty bands): 24 s on 16 vCPUs (AMD EPYC).", "Together these used 21 vCPU-minutes."]}}